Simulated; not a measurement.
{"formula": "Hf3N4", "space_group": "I-43d", "property": "Seebeck coefficient against doping and temperature", "of": {"carriers": "electrons"}, "method": {"name": "Boltzmann equation at a constant relaxation time, on r²SCAN's bands with spin–orbit coupling", "program": "The DFT code and BoltzTraP2 26.3.1"}, "notes": ["BoltzTraP2 interpolated the bands from 42 k-points that symmetry leaves distinct, and misses further points near the edges by about 1 meV.", "Each mass is that of one parabolic band with as many electrons and the same conductivity or Seebeck coefficient.", "While one sign of carrier conducts, the coefficient depends on how the relaxation time changes with energy, and not on its length. The second set of values has scattering in proportion to the density of states, which in doped crystals missed measurements by more, nearly always falling short, and sometimes had the wrong sign.", "The highest power factor is sought among the dopings of 10¹⁷ to 10²¹ per cm³ that give the coefficient the carriers' own sign, and leave the Fermi level within 0.5 eV of the gap.", "Doping only moves the Fermi level in the static crystal's bands, which is crude at 10²¹ per cm³. Phonon drag and polarons are left out, and whether the crystal can be so doped or so heated isn't calculated.", "The remaining notes are on the crystal's structure and ground state.", "The measured crystal that matches it was made under high pressure, and may be only metastable at normal pressure.", "A real form can lie above another if it is made at high pressure or temperature. DFT can also misrank two forms, as r²SCAN puts rutile above anatase, and hcp Co above bcc.", "The gap in r²SCAN is typically 20 to 30% too narrow, by our tests.", "With spin–orbit coupling a gap in r²SCAN is usually too narrow, so it needn't be nearer the real one than the gap without."], "caution": "Some of these results are doubtful; see the notes after them.", "structure": {"cell": {"a": 6.708}, "sites": [["Hf", "12a", 0.375, 0, 0.25], ["N", "16c", 0.0649, 0.0649, 0.0649]], "relaxed_in": "r²SCAN", "starting_structure": "a measured one from the Crystallography Open Database"}, "values": {"net_doping_per_cm3": [1e+18, 1e+19, 1e+20, 1e+21], "seebeck_coefficient_microvolt_per_K": {"300 K": [-439, -245, -86, -22], "600 K": [-528, -331, -150, -44], "900 K": [-581, -385, -197, -65]}, "seebeck_coefficient_with_scattering_by_density_of_states_microvolt_per_K": {"300 K": [-394, -202, -55, -6], "600 K": [-478, -282, -106, -14], "900 K": [-527, -331, -145, -22]}, "conductivity_over_relaxation_time_1e18_per_ohm_m_s": {"300 K": [0.065, 0.65, 6.4, 49], "600 K": [0.063, 0.63, 6.1, 48], "900 K": [0.061, 0.61, 5.9, 47]}, "undoped_seebeck_coefficient_microvolt_per_K": {"600 K": -380, "900 K": -266}, "undoped_seebeck_coefficient_with_scattering_by_density_of_states_microvolt_per_K": {"600 K": -773, "900 K": -557}, "undoped_conductivity_over_relaxation_time_1e18_per_ohm_m_s": {"600 K": 3.3e-05, "900 K": 0.0035}, "undoped_carriers_of_each_sign_per_cm3": {"600 K": 350000000000000.0, "900 K": 3.9e+16}, "fermi_level_above_the_conduction_band_bottom_eV": {"300 K": [-0.07, 0.0, 0.11, 0.48], "600 K": [-0.19, -0.07, 0.09, 0.47], "900 K": [-0.33, -0.15, 0.06, 0.46]}, "conductivity_mass_in_electron_masses": {"300 K": [0.43, 0.43, 0.44, 0.58], "600 K": [0.44, 0.44, 0.46, 0.59], "900 K": [0.46, 0.47, 0.48, 0.6]}, "seebeck_mass_in_electron_masses": {"300 K": [0.65, 0.65, 0.65, 0.73], "600 K": [0.65, 0.65, 0.66, 0.73], "900 K": [0.66, 0.66, 0.67, 0.74]}, "highest_power_factor_over_relaxation_time_1e10_W_per_m_K2_s": {"300 K": 5.1, "600 K": 14, "900 K": 25}, "doping_at_that_power_factor_per_cm3": {"300 K": 4e+19, "600 K": 1e+20, "900 K": 2e+20}, "seebeck_coefficient_at_that_power_factor_microvolt_per_K": {"300 K": -135, "600 K": -135, "900 K": -138}, "gap_of_these_bands_eV": 1.25}, "ground_state": {"method": "r²SCAN", "program": "dft", "energy_above_hull_meV_per_atom": 87, "magnetic_order": "none"}, "notes_on_the_results": {"notes": ["The bands have a gap of 1.25 eV, against a gap of 1.36 eV without spin–orbit coupling.", "Within 0.3 eV of their bottom, the conduction bands have minima at Γ (one valley, shared by 2 bands).", "The undoped values hang on the gap, and the coefficient above all on the assumption that electrons and holes have the same relaxation time. At 600 and 900 K they hold only for a perfect crystal, since a real one's defects can outnumber so few carriers. At 600 K the coefficient can be tens of μV/K off, since the sums count no state over 18 kT from the Fermi level. At 300 K the gap is too wide for the sums to give them.", "The remaining notes are on the crystal's structure and ground state.", "The crystal lies 87 meV per atom above another structure of this formula, one from OQMD in space group C2/m."], "on_the_method": {"known_error": "In our only tests with gaps over 1 eV in r²SCAN, on three oxides and TiCoSb, whose gaps reach 2.2 eV, it fell short of all 14 measured coefficients, typically by a third."}}, "run_times": {"this_property": ["r²SCAN+SOC single point with band energies, 2 runs (14 atoms, 4×4×4 k-mesh): 16 s (bands at 20 k-points) and 19 s (bands at 31 k-points) on 16 vCPUs (AMD EPYC).", "r²SCAN+SOC single point with band energies (14 atoms, 4×4×4 k-mesh, bands at 11 k-points): 31 s on 4 vCPUs (AMD EPYC).", "BoltzTraP2, band interpolation and Boltzmann transport (14 atoms, 18 bands, 42 irreducible k-points): 6 s on 4 vCPUs (Intel Xeon).", "BoltzTraP2, band interpolation and search for valleys (14 atoms, 18 bands, 42 irreducible k-points): 3 s on 4 vCPUs (Intel Xeon).", "Together these used 12 vCPU-minutes."]}}